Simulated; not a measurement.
{"reaction": "[TiF4]2 → 2 TiF4", "what": "Splitting the dimer of titanium tetrafluoride, in the gas", "about": "Each species is calculated as one uncharged molecule in vacuum, in its lowest form found, whatever its form in a real solid, liquid or vapour. Molecules are chosen to fill series, and some have never been made.", "series": ["Splitting the dimer of MF4, in the gas", "Splitting the dimer of TiZ4, in the gas"], "method": {"program": "The DFT code, in Gaussian basis sets, with all electrons and scalar relativity (X2C).", "structures": "Shapes, conformers and spins were searched with the learned potential OrbMol-v2. The lowest few of each spin were then relaxed in PBE0-D3(BJ), which also gave the harmonic vibrations. That used x2c-TZVPPall on C and H, and the energies' basis on other atoms.", "energies": "Single points on those structures, each with a search for lower electronic states, in x2c-TZVPPall (quadruple zeta from K on) with added diffuse functions, and with no counterpoise correction. Open shells are unrestricted, and so is a singlet where that lowers it. Each species has the spin that is lowest in ωB97M-V, which is the main method. ωB97M(2) is a double hybrid.", "CCSD(T)": "On restricted Hartree–Fock orbitals, in x2c-TZVPPall, plus MP2's change on going to x2c-QZVPPall with added diffuse functions. Hf to Hg instead have cc-pwCVTZ-PP and cc-pwCVQZ-PP, with core potentials. The valence is correlated, with any shells just under it, and the rest is frozen. It isn't extrapolated to a complete basis.", "thermal_terms": "An ideal gas at 1 bar, of rigid rotors with PBE0-D3(BJ)'s unscaled harmonic vibrations. The entropy of modes under about 100 cm⁻¹ is damped by Grimme's formula. Only one conformer counts, so entropies and free energies of floppy molecules are rough. All the methods share these terms, and the spin–orbit shift.", "charges_and_bond_orders": "Intrinsic charges and spin populations come from the DFT code's own form of intrinsic atomic orbitals, and bond orders are Wiberg–Mayer indices in similar orbitals.", "spin_orbit_coupling": "Only degenerate radicals' first-order lowering is counted, from their PBE0 orbitals, or for a free atom from the DFT code's built-in PBE atom."}, "check_against_measurements": "This reaction counts as unchecked, as the check had too few cases like it. On 20 measured enthalpies of splitting dimers (halides of Li, Na, K, Al, Ga, In, Sn and Fe, and Al2Me6), ωB97M-V is off by a mean of 5 kJ/mol (3.1%), and passes the marks that were set beforehand.", "check_of_the_search": "Of 139 random reactions that were searched again, with 2.5 times the effort and other random starts, 0 of 263 species and 2 of 32 saddles came out over 4 kJ/mol lower. The largest fall in a barrier was 41 kJ/mol (13%). The reaction enthalpies moved by a mean of 0.1 kJ/mol (0.04%). That leaves out 1 whose repeat hadn't ended.", "products_less_reactants": {"enthalpy_at_298_K_kJ_per_mol": {"ωB97M-V": 33.1, "PBE0-D3(BJ)": 23.9, "r²SCAN-D4": 37.1, "ωB97M(2)": 37.6, "CCSD(T)": 47.5}, "agreement": "The 5 values agree on its sign. They span 24 kJ/mol, or 71% of ωB97M-V's.", "its_parts_kJ_per_mol": {"ωB97M-V electronic energy": 37.7, "spin–orbit shift": 0.0, "PBE0-D3(BJ) zero-point energy": -3.8, "heating to 298 K": -0.8}, "PBE0-D3(BJ)_entropy_at_298_K_J_per_mol_K": 146, "ωB97M-V_Gibbs_energy_at_1_bar_kJ_per_mol": {"298 K": -10, "500 K": -43, "700 K": -74}, "D3(BJ)_dispersion's_part_of_PBE0's_value_kJ_per_mol": 9.6}, "ceilings_on_the_rate": {"method": "A rough ceiling, as no path was searched: the equilibrium constant, times the rate at which the two products would rejoin if every collision of hard spheres 5 Å across did so, and at most kT/h. A barrier to rejoining, a change of spin or the need to line up makes the real rate lower, perhaps by powers of ten. It's the forward rate alone, in the high-pressure limit, so a small molecule at a reactor's pressure can be far slower, and a surface far faster. The rates aren't checked against measurements, and an error of 10 kJ/mol changes one 8-fold at 300 °C. The methods share their entropies, whose error can be tenfold too, and isn't in the spread.", "200 °C": {"log10_of_the_rate_per_s": {"ωB97M-V": 13.0, "PBE0-D3(BJ)": 13.0, "r²SCAN-D4": 13.0, "ωB97M(2)": 13.0, "CCSD(T)": 12.0}, "spread_across_methods_in_powers_of_ten": 1.0, "at the cap that kT/h sets": ["ωB97M-V", "PBE0-D3(BJ)", "r²SCAN-D4", "ωB97M(2)"]}, "300 °C": {"log10_of_the_rate_per_s": {"ωB97M-V": 13.1, "PBE0-D3(BJ)": 13.1, "r²SCAN-D4": 13.1, "ωB97M(2)": 13.1, "CCSD(T)": 13.0}, "spread_across_methods_in_powers_of_ten": 0.1, "at the cap that kT/h sets": ["ωB97M-V", "PBE0-D3(BJ)", "r²SCAN-D4", "ωB97M(2)"]}, "400 °C": "In every method it's at the cap that kT/h sets, 10^13.1 per s, so the energies don't limit it."}, "species": [{"species": "[TiF4]2", "name": "titanium tetrafluoride dimer", "formula": "F8Ti2", "spin": "singlet", "starts_relaxed": {"by the learned potential": 56, "by DFT, until clearly higher": 4}, "in_PBE0-D3(BJ)": {"bonds_to_the_centre": [{"ligand": "F", "count": 2, "binds": "bridging", "distances_Å": {"Ti–F": [1.863, 2.163]}, "sum_of_those_bonds'_orders": 0.77, "ligand's_intrinsic_charge_e": -0.53}, {"ligand": "F", "count": 6, "distances_Å": {"Ti–F": 1.734}, "bond_order": 0.94, "relaxed_force_constant_N_per_m": 474, "ligand's_intrinsic_charge_e": -0.42}], "angles_degrees": {"F–Ti–F": [71, 86, 95, 102, 114, 119, 166]}, "distance_between_the_centres_Å": 3.283, "bond_order_between_the_centres": 0.0, "centre's_charge_e": {"intrinsic": 1.79, "Bader": 2.5}, "dipole_moment_D": 0.01, "highest_filled_level_eV": -12.46, "orbital_gap_eV": 8.76, "zero_point_energy_kJ_per_mol": 53.8, "entropy_at_298_K_J_per_mol_K": 467, "strongest_harmonic_infrared_bands_[cm⁻¹,km/mol]": [[305, 118], [605, 365], [752, 292], [798, 477], [822, 501]], "atoms_Å": "Ti 0.000 0.000 0.000; F 0.435 -1.161 -1.772; F 1.720 0.141 0.172; F -0.569 1.172 1.144; F 0.182 -1.532 -4.383; Ti -0.385 -0.358 -3.240; F 0.285 1.111 -3.874; F -0.826 0.798 -1.467; F -2.105 -0.486 -3.422; F -0.656 -1.471 0.643"}}, {"species": "TiF4", "name": "titanium tetrafluoride", "formula": "F4Ti", "spin": "singlet", "starts_relaxed": {"by the learned potential": 16, "by DFT, until clearly higher": 3}, "in_PBE0-D3(BJ)": {"bonds_to_the_centre": [{"ligand": "F", "count": 4, "distances_Å": {"Ti–F": 1.741}, "bond_order": 0.9, "relaxed_force_constant_N_per_m": 475, "ligand's_intrinsic_charge_e": -0.45}], "angles_degrees": {"F–Ti–F": [109]}, "centre's_charge_e": {"intrinsic": 1.79, "Bader": 2.48}, "dipole_moment_D": 0.0, "highest_filled_level_eV": -12.5, "orbital_gap_eV": 9.49, "zero_point_energy_kJ_per_mol": 25.0, "entropy_at_298_K_J_per_mol_K": 307, "strongest_harmonic_infrared_bands_[cm⁻¹,km/mol]": [[219, 54], [805, 778]], "atoms_Å": "Ti 0.000 0.000 0.000; F 1.258 -0.965 -0.717; F 0.548 1.645 0.156; F -0.392 -0.633 1.573; F -1.415 -0.046 -1.013"}}], "notes_on_the_results": {"remarks": ["The dimer is bridged by 2 F."]}, "run_times": ["search over shapes, conformers and spins, with the learned potential OrbMol-v2, 2 runs (5 to 10 atoms): 14 to 120 s each on 4 vCPUs (AMD EPYC).", "PBE0-D3(BJ) relaxations and vibrations, in the DFT code (10 atoms): 997 s on 8 vCPUs (AMD EPYC).", "single points in four functionals, with PBE0's charges and bond orders, in the DFT code (10 atoms): 130 s on 8 vCPUs (AMD EPYC).", "PBE0-D3(BJ) relaxations and vibrations, in the DFT code (5 atoms): 115 s on 4 vCPUs (AMD EPYC).", "single points in four functionals, with PBE0's charges and bond orders, in the DFT code (5 atoms): 32 s on 4 vCPUs (AMD EPYC).", "CCSD(T) in a triple-zeta basis, and MP2 in a quadruple-zeta one, in the DFT code (10 atoms): 636 s on 16 vCPUs (AMD EPYC).", "CCSD(T) in a triple-zeta basis, and MP2 in a quadruple-zeta one, in the DFT code (5 atoms): 19 s on 8 vCPUs (AMD EPYC)."]}